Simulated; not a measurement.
{"formula": "CdGeAsP", "space_group": "Cc", "property": "point defect", "of": {"defect": "O on As's site"}, "method": {"name": "HSE06 supercell at one k-point, with the atoms held where r²SCAN left them after a search in PBEsol, and corrected for its size", "program": "VASP 6.6.1, with our DFT code for the band gap and the permittivities, and pydefect 0.10.1 for the correction", "known_error": "Twenty donors' levels were 0.13 eV from measured ones on average, but the eight deeper than 0.1 eV were 0.3 off and the worst 1.2."}, "notes": ["Charges from +1 to −1 were calculated, in a supercell of 48 atoms whose images lie 10.8 Å apart. There, at one mean-value k-point, away from Γ, VASP relaxed nine defect structures with PBEsol, and then, with r²SCAN, the best at each charge that the defect held. A relaxation stops, often at its first step in the second functional, once it is predicted to gain under 4 meV more in the first or 8 meV in the second, and that gain is counted. One that runs out of steps may have up to 50 meV left. The size correction (after Kumagai and Oba) uses a static permittivity of 14.8 to 14.9 by axis.", "Only the nearest neighbours are listed, so longer bonds may be left out."], "values": {"host_band_gap_eV": 1.03, "stable_charges": [1, -1], "further_charges_may_be_stable": true, "transition_levels": [{"charges": "+1/-1", "above_valence_band_eV": 0.73, "below_conduction_band_eV": 0.3}]}, "structure": {"cell": {"a": 8.302, "b": 8.304, "c": 6.871, "beta": 126.49}, "sites": [["Cd", "4a", 0, 0.1343, 0], ["Ge", "4a", 0.0128, 0.3795, 0.5005], ["As", "4a", 0.1481, 0.1378, 0.7493], ["P", "4a", 0.1182, 0.3931, 0.2513]], "relaxed_in": "r²SCAN", "starting_structure": "a calculated one from the Open Quantum Materials Database"}, "ground_state": {"method": "r²SCAN", "program": "our DFT code", "energy_above_hull_meV_per_atom": 3, "magnetic_order": "none"}, "notes_on_the_results": {"notes": ["VASP then ran HSE06 on three of the defect's structures and on the perfect cell, with the atoms held. Those are the states that were stable in r²SCAN or might become so, and the hybrid hasn't tested any other charge. The valence-band top is the perfect cell's highest level, moved by r²SCAN's step from its k-point to the true top, and the gap of 1.0 eV is HSE06's by our DFT code.", "As the Fermi level rises through the gap, the defect's charge goes from +1 to −1. (+1/−1) lies 0.73 eV above the valence-band top and 0.30 eV below the conduction-band bottom. It takes more than one electron at once, but there the charge 0 lies 0.10 eV higher, so near that a negative U isn't shown.", "Counting from the valence-band top, the study from r²SCAN's energies, in the same gap, has (+1/−1) at 0.58 eV.", "At a charge of +1, it has 2 Ge at 1.88 Å, where As had 2 Ge at 2.44 Å and 2 Cd at 2.65 Å (of which 2 Cd are now 3.23 to 3.54 Å away), and lies 0.7 Å off the site. At a charge of −1, it has 1 Ge at 1.81 Å and 2 Cd at 2.29 to 2.36 Å, where As had 2 Ge at 2.44 Å and 2 Cd at 2.65 Å (of which 1 Ge is now 2.93 Å away), and lies 0.8 Å off the site.", "The remaining notes are on the crystal's structure and ground state.", "At its size, the gap in r²SCAN is typically 20 to 40% too narrow, by our tests, and can be under half the real one."]}, "run_times": {"this_property": ["Our DFT code, r²SCAN single point (8 atoms, 60 k-points): 8 s on 4 vCPUs (AMD EPYC).", "Our DFT code, HSE06 single point with band energies (8 atoms, 75 k-points, bands at 3 k-points): 78 s on 16 vCPUs (AMD EPYC).", "Our DFT code, r²SCAN single point with band energies (8 atoms, 5×5×5 k-mesh, bands at 4 k-points): 14 s on 4 vCPUs (AMD EPYC).", "Our DFT code, r²SCAN DFPT Γ-point phonons, permittivity and Born charges with their ground state (8 atoms, 200 k-points, further k-points of its own for the field's response): 4.7 min on 16 vCPUs (AMD EPYC).", "pydefect, finite-size charge corrections, 10 runs: 2 to 4 s each on 4 vCPUs, summing to 25 s.", "Its runs, timed or not, include those on the perfect crystal, and the semilocal search for the defect's structures."]}}